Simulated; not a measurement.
{"formula": "BaSr4Pd2", "space_group": "Ima2", "property": "Bader charges", "method": {"name": "r²SCAN, with Bader's analysis of the density", "program": "our DFT code", "known_error": "In our tests on over 100 crystals, our DFT code's and VASP's mean charges of an element differed by 0.01 e in the median, and by about 0.3 e at most, in perchlorates, where our DFT code's match a calculation with all the electrons."}, "notes": ["Sites are numbered by element in the order of the structure's list, and are given only where an element's atoms differ by 0.05 e or more.", "A Bader charge is not an oxidation state: in a salt it's usually smaller, and in an alloy it also counts how the atoms share the space.", "Our own script averages the atoms' charges, and gives any maximum of the density on a bond between two like atoms of a non-metal or metalloid to those atoms.", "Electrons between the atoms, as in an electride, count as an atom's unless the density has a maximum there."], "values": {"mean_charges_e": {"Ba": 0.81, "Sr": 0.87, "Pd": -2.15}, "charges_of_unlike_sites_e": {"Sr1": 0.62, "Sr2": 1.18, "Sr3": 0.85}, "mean_basin_volumes_Å3": {"Ba": 44.0, "Sr": 35.2, "Pd": 52.1}}, "structure": {"cell": {"a": 8.595, "b": 18.371, "c": 7.323}, "sites": [["Ba", "4b", 0.25, 0.1022, 0], ["Sr", "4b", 0.25, 0.5045, 0.0068], ["Sr", "4b", 0.25, 0.6154, 0.4903], ["Sr", "8c", 0.0052, 0.6878, 0.0325], ["Pd", "4a", 0, 0, 0.7927], ["Pd", "4b", 0.25, 0.7409, 0.7708]], "relaxed_in": "r²SCAN", "starting_structure": "a calculated one from the Alexandria database"}, "ground_state": {"method": "r²SCAN", "program": "our DFT code", "energy_above_hull_meV_per_atom": 68, "magnetic_order": "none"}, "run_times": {"this_property": ["Our DFT code, r²SCAN single point with Bader charges (14 atoms, 147 k-points): 28 s on 16 vCPUs (AMD EPYC)."]}}